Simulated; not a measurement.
{"formula": "Ba2SrGa2Al3", "space_group": "P6_3/mmc", "property": "Bader charges", "method": {"name": "r²SCAN, with Bader's analysis of the density", "program": "our DFT code", "known_error": "In our tests on over 100 crystals, our DFT code's and VASP's mean charges of an element differed by 0.01 e in the median, and by about 0.3 e at most, in perchlorates, where our DFT code's match a calculation with all the electrons."}, "notes": ["A Bader charge is not an oxidation state: in a salt it's usually smaller, and in an alloy it also counts how the atoms share the space.", "Our own script averages the atoms' charges, and gives any maximum of the density on a bond between two like atoms of a non-metal or metalloid to those atoms.", "Electrons between the atoms, as in an electride, count as an atom's unless the density has a maximum there."], "structure": {"cell": {"a": 5.844, "c": 14.948}, "sites": [["Ba", "4f", "1/3", "2/3", 0.1207], ["Sr", "2a", 0, 0, 0], ["Ga", "4f", "1/3", "2/3", 0.6101], ["Al", "6h", 0.8363, 0.6726, 0.25]], "relaxed_in": "r²SCAN", "starting_structure": "a calculated one, made by putting other elements into a structure from the Materials Project or the Crystallography Open Database and relaxing it with the learned potential PET-OMat"}, "values": {"mean_charges_e": {"Ba": 1.02, "Sr": 1.31, "Ga": -1.6, "Al": -0.05}, "mean_basin_volumes_Å3": {"Ba": 28.3, "Sr": 24.4, "Ga": 36.1, "Al": 22.7}}, "ground_state": {"method": "r²SCAN", "program": "our DFT code", "energy_above_hull_meV_per_atom": 45, "magnetic_order": "none"}, "notes_on_the_results": {"notes": ["The remaining notes are on the crystal's structure and ground state.", "Another structure of this formula, one from our own calculations in space group P6_3mc, lies 41 meV per atom below the crystal."]}, "run_times": {"this_property": ["Our DFT code, r²SCAN single point with Bader charges (16 atoms, 324 k-points): 18 s on 16 vCPUs (AMD EPYC)."]}}